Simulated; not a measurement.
{"formula": "ZrTaFe2", "space_group": "P4/mmm", "property": "orbital make-up of the electronic states", "method": {"name": "r²SCAN, with Löwdin's projections of the states", "program": "our DFT code", "known_error": "In our tests on 61 crystals, our DFT code and VASP agreed within 0.05 eV on a centre and 1 point on a share nine times in ten, but another choice of orbitals often changes a share by 10 to 60% of itself, and typically moves a centre by 0.1 eV, or by 0.3 for an early metal's d and 0.7 for a metal's p."}, "notes": ["Our DFT code projects the states on free atoms' orbitals, made orthogonal by Löwdin's method, and our own script averages over energy, so counts and shares are approximate.", "A shell's centre is the mean energy of the middle 80% of its filled states, over all its element's atoms, and its marks are the means around their 10% and 90% points. Its count includes its share of the bonds, so a formally empty shell has one too.", "Energies are from the Fermi level, and states are counted down to −12 eV, or −17 for Zr 4d and Ta 5d. A shell may have gaps between its marks, so its centre is a mean and needn't be a level. Weight in a distant band can pull a mark far out, and the centre too.", "Densities of states are of both spins, and are converged to about 5%, except beside narrow peaks and in dips. Those at the Fermi level are averaged over about 0.1 eV, so beside a steep edge they take in its tail.", "The rest of the states lies in shells that aren't named, such as most elements' outer s, or in no orbital, as between the atoms. Most metals' empty p shells aren't projected on, so their neighbours' counts and shares take in part of that weight.", "These states are calculated without spin–orbit coupling, which would split Ta 5d.", "The remaining notes are on the crystal's structure and ground state.", "r²SCAN puts the magnetic metals Cr, Fe and Co too low in energy beside many of their compounds, so one that has been made can seem unstable, most of all where that element is among its competing phases.", "r²SCAN can give a metal moments that are too large, or that the real one lacks, and can choose the wrong order."], "caution": "The crystal's structure or ground state is in some doubt; see the notes after the results.", "values": {"filled_shells": {"Zr 4d": {"electrons_per_atom": 3.2, "centre_eV": -2.29, "lower_mark_eV": -4.2, "upper_mark_eV": -0.7}, "Ta 5d": {"electrons_per_atom": 4.1, "centre_eV": -2.77, "lower_mark_eV": -4.5, "upper_mark_eV": -0.9}, "Fe 3d": {"electrons_per_atom": 6.9, "centre_eV": -1.98, "lower_mark_eV": -3.6, "upper_mark_eV": -0.8}}, "states_at_the_fermi_level_per_eV_per_atom": 0.67, "mean_states_per_eV_per_atom_in_ranges_from_the_fermi_level": {"−1.5 to 0 eV": 1.16, "−0.3 to 0 eV": 0.56, "0 to 0.3 eV": 0.8, "0 to 1.5 eV": 0.76}, "shares_at_the_fermi_level_percent": {"Fe 3d": 37, "Ta 5d": 23, "Zr 4d": 23, "the rest": 16}, "states_at_the_fermi_level_per_eV_per_atom_of_its_element": {"Zr 4d": 0.62, "Ta 5d": 0.63, "Fe 3d": 0.51}}, "structure": {"cell": {"a": 3.089, "c": 6.373}, "sites": [["Zr", "1a", 0, 0, 0], ["Ta", "1b", 0, 0, 0.5], ["Fe", "2h", 0.5, 0.5, 0.2691]], "relaxed_in": "r²SCAN", "starting_structure": "a calculated one from the Alexandria database"}, "ground_state": {"method": "r²SCAN", "program": "our DFT code", "energy_above_hull_meV_per_atom": 116, "magnetic_order": "antiferromagnetic"}, "notes_on_the_results": {"notes": ["Within 1.5 eV of the Fermi level the density of states, per eV and atom and averaged over about 0.1 eV, is highest (2.13) at the lower end of that range. Within 1.5 eV of the Fermi level it is lowest (0.48) at −0.25 eV.", "The remaining notes are on the crystal's structure and ground state.", "In its magnetic order, a distortion strains the crystal by up to 1.1%, which is averaged out in the structure that is given."]}, "run_times": {"this_property": ["Our DFT code, r²SCAN single point with density of states (8 atoms, 396 k-points, 2,541-point k-mesh for the density of states, spin-polarised): 54 s on 16 vCPUs (AMD EPYC)."]}}